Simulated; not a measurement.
{"formula": "Sr6InGe2", "space_group": "Immm", "property": "altermagnetism and spin splitting", "method": {"name": "r²SCAN", "program": "dft", "known_error": "Its classing of a given order agreed with a second analysis for all 137 antiferromagnets in our tests, so it is as sure as the calculated order and structure."}, "caution": "The crystal's structure or ground state is in some doubt; see the notes after the results.", "structure": {"cell": {"a": 10.593, "b": 10.879, "c": 11.507}, "sites": [["Sr", "8l", 0, 0.1955, 0.2454], ["Sr", "8m", 0.3185, 0, 0.3351], ["Sr", "8n", 0.2817, 0.1779, 0], ["In", "2a", 0, 0, 0], ["In", "2c", 0.5, 0.5, 0], ["Ge", "4g", 0, 0.3291, 0], ["Ge", "4j", 0.5, 0, 0.1136]], "relaxed_in": "r²SCAN", "starting_structure": "a calculated one from the Alexandria database"}, "values": {"is_altermagnet": false, "largest_spin_moment_within_a_sphere_μB": 0.13}, "ground_state": {"method": "r²SCAN", "program": "dft", "energy_above_hull_meV_per_atom": 60, "magnetic_order": "antiferromagnetic"}, "notes_on_the_results": {"notes": ["In the calculated order, spins are opposed in half of the In1–In2 pairs at 5.75 Å and in half at 7.59 Å. An element's sites are numbered as they come in the structure. The real crystal's pattern can be another.", "It isn't an altermagnet, since a translation takes one spin's atoms to the other's, which makes the two spins' bands the same at every k-point. None of the orders that were searched is one.", "The remaining notes are on the crystal's structure and ground state.", "DFT often gives a metal weak moments that the real one lacks, so this one's may not be real.", "In its magnetic order, a distortion strains the crystal by up to 0.3% and shifts atoms by up to 0.03 Å, which is averaged out in the structure that is given."]}}